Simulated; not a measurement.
{"material": "amorphous Nb₀.₇B₀.₃O₂.₂ on GaN", "family": "amorphous insulators on GaN and silicon carbide", "design": {"channel": "GaN", "host": "Nb", "guest": "B", "share": 0.3, "nitrogen": 0}, "what": "one cell of amorphous Nb₀.₇B₀.₃O₂.₂", "formula": "Nb24B10O75", "method": "Quenched from the melt with the learned potential PET-MAD, which also gave the vibrations, and relaxed with its cell in r²SCAN (our DFT code). The gap with vibrations is from one snapshot, so its difference from the gap at rest is noisy. A gap is at Γ. It passes over one filled level for every 20 anions, and up to as many empty ones that are spread over fewer than ten atoms. Our DFT code is version 0.2.0, and VASP is version 6.6.1, in our patched build r10. PET-MAD gives forces in two ways, as the gradient of its energy and by a quicker direct prediction, which needn't agree with it. This cell was quenched with the gradient, and the glasses in the method's own check against measurements with the direct forces. The optical permittivity is from r²SCAN in VASP.", "check_against_measurements": {"summary": "Barriers for holes were compared with 18 photoemission values from three groups, mostly of simple oxides on GaN. A change of insulator within one group's values was 0.63 eV off, against 1.03 eV for predicting no change, but among the metal oxides alone it was hardly better than predicting no change. Barriers for electrons failed the same check (1.6 eV off, no better than no change), and oxynitrides, the interface's own dipole and the other properties are unchecked.", "properties": {"barrier for holes": {"bar": "missed, with an error in a change of 0.63 eV, where 0.5 was allowed and predicting no change gives 1.03", "least_change_taken_as_resolved": "0.65 eV"}}, "failed": {"barrier for electrons": "an error in a change of 1.63 eV, against a bar of 0.50 and 1.60 for predicting no change"}}, "known_limit": "Against 12 measured cases on GaN and SiC, ten of this method's conduction edges were within about 0.8 eV, as often high as low. MgO's was about 3 eV too low, and that of an oxide of Al and Ti 1.5 eV too high. So a change in the barrier for electrons between insulators was no better than predicting none.", "caveats": ["By our own rule, a cell is partly crystallised if its cations' strongest Bragg peak is over half a perfect crystal's. Glassy ones have 0.15 to 0.4 of it, and some lie between.", "The hybrid's gaps of these glasses can miss those of real films by about 2 eV either way. Silica's is 9.9 eV against a measured 8.9 (Afanas'ev and Stesmans, 2000), and MgO's barriers on GaN are 2.3 eV for holes and 0.1 for electrons, against a measured 1.2 and 2.8 (Supardan and colleagues, 2019)."], "quench_ps": 13.8, "partly_crystallised": false, "density_g_cm3": 3.306, "optical_permittivity_zz": 3.502, "gap_ev": {"r2scan": 3.558, "hse06": 4.576, "dielectric_dependent_pbe0": 5.662, "dielectric_dependent_pbe0_with_vibrations": 5.495}, "cations": {"B": {"anions_around": 3.0, "median_bond_angstrom": 1.366}, "Nb": {"anions_around": 5.292, "median_bond_angstrom": 1.926}}, "largest_force_left_ev_angstrom": 0.051, "structure_from_learned_potential": {"lattice_angstrom": [[12.168, 0.0, 0.0], [0.0, 12.168, 0.0], [0.0, 0.0, 12.168]], "sites_fractional": [["B", 0.1932, 0.5291, 0.2043], ["O", 0.6259, 0.6504, 0.1801], ["Nb", 0.1429, 0.8537, 0.3813], ["O", 0.2409, 0.5309, 0.3043], ["O", 0.1394, 0.7933, 0.0876], ["O", 0.1057, 0.735, 0.475], ["O", 0.7557, 0.571, 0.7525], ["O", 0.3934, 0.6174, 0.8053], ["O", 0.0048, 0.0017, 0.9486], ["B", 0.0182, 0.507, 0.9614], ["O", 0.0745, 0.1191, 0.5968], ["O", 0.5166, 0.239, 0.7618], ["O", 0.1799, 0.2383, 0.2928], ["O", 0.5415, 0.7266, 0.9401], ["B", 0.6662, 0.5055, 0.7548], ["Nb", 0.5027, 0.6156, 0.4815], ["O", 0.4116, 0.8472, 0.7562], ["O", 0.5698, 0.5564, 0.7952], ["Nb", 0.0112, 0.7078, 0.1524], ["Nb", 0.7119, 0.1904, 0.0247], ["O", 0.2731, 0.8132, 0.3169], ["O", 0.7615, 0.4917, 0.2464], ["O", 0.3979, 0.1151, 0.9937], ["O", 0.5265, 0.0107, 0.5372], ["O", 0.3775, 0.2987, 0.1676], ["O", 0.9707, 0.182, 0.1553], ["O", 0.6999, 0.0849, 0.127], ["Nb", 0.6034, 0.0954, 0.4556], ["O", 0.9809, 0.5891, 0.5891], ["O", 0.7357, 0.7993, 0.2886], ["O", 0.8619, 0.1837, 0.9593], ["O", 0.5691, 0.2522, 0.9994], ["O", 0.8587, 0.7753, 0.6358], ["O", 0.4153, 0.6762, 0.1377], ["Nb", 0.5191, 0.1505, 0.8806], ["Nb", 0.7977, 0.4793, 0.0988], ["Nb", 0.7492, 0.6461, 0.3034], ["O", 0.47, 0.4882, 0.0297], ["O", 0.2903, 0.1522, 0.465], ["O", 0.5496, 0.8665, 0.1911], ["O", 0.944, 0.815, 0.0368], ["Nb", 0.1531, 0.3309, 0.8231], ["O", 0.0471, 0.6179, 0.9701], ["Nb", 0.3035, 0.0395, 0.0855], ["O", 0.4706, 0.7292, 0.367], ["O", 0.3277, 0.0016, 0.6737], ["O", 0.3431, 0.3748, 0.3689], ["O", 0.0265, 0.7862, 0.2763], ["O", 0.9462, 0.6566, 0.8108], ["Nb", 0.5072, 0.7329, 0.7801], ["B", 0.0307, 0.6822, 0.8751], ["O", 0.62, 0.2359, 0.5439], ["O", 0.9634, 0.8961, 0.4641], ["Nb", 0.8882, 0.0179, 0.4143], ["B", 0.3162, 0.4823, 0.3724], ["O", 0.6485, 0.6166, 0.4145], ["O", 0.2319, 0.9566, 0.9527], ["Nb", 0.3518, 0.2227, 0.3253], ["Nb", 0.4188, 0.7926, 0.2334], ["O", 0.6517, 0.768, 0.7474], ["Nb", 0.956, 0.7076, 0.519], ["O", 0.0385, 0.2739, 0.7268], ["O", 0.0964, 0.5819, 0.1892], ["Nb", 0.0812, 0.1338, 0.2591], ["Nb", 0.1054, 0.8793, 0.9686], ["O", 0.3651, 0.5501, 0.4481], ["O", 0.6639, 0.1031, 0.8962], ["O", 0.1906, 0.9462, 0.5035], ["Nb", 0.6943, 0.9315, 0.2101], ["B", 0.0976, 0.1911, 0.6795], ["O", 0.0958, 0.7721, 0.856], ["O", 0.4903, 0.1892, 0.3732], ["B", 0.4017, 0.9599, 0.7453], ["O", 0.4662, 0.0207, 0.8095], ["O", 0.3488, 0.9039, 0.1333], ["O", 0.4316, 0.4323, 0.7428], ["Nb", 0.001, 0.1439, 0.0073], ["B", 0.4576, 0.5311, 0.7841], ["O", 0.761, 0.8764, 0.0727], ["B", 0.8358, 0.8344, 0.0029], ["Nb", 0.5493, 0.3386, 0.6249], ["Nb", 0.806, 0.7194, 0.7658], ["O", 0.2404, 0.4787, 0.1137], ["O", 0.2408, 0.4021, 0.7135], ["O", 0.1479, 0.087, 0.1056], ["O", 0.2047, 0.1817, 0.7183], ["Nb", 0.2305, 0.0732, 0.5775], ["O", 0.7613, 0.332, 0.0876], ["O", 0.8728, 0.6538, 0.397], ["Nb", 0.5513, 0.6226, 0.0544], ["O", 0.1026, 0.2294, 0.9364], ["O", 0.9401, 0.4619, 0.0243], ["O", 0.4968, 0.6838, 0.6142], ["O", 0.0757, 0.4481, 0.884], ["B", 0.3452, 0.3834, 0.6822], ["O", 0.3363, 0.0997, 0.2277], ["O", 0.9773, 0.1406, 0.3791], ["O", 0.6631, 0.4015, 0.7197], ["O", 0.5478, 0.4683, 0.5398], ["O", 0.1129, 0.9878, 0.2992], ["O", 0.3868, 0.3195, 0.603], ["O", 0.6913, 0.5429, 0.0097], ["Nb", 0.3517, 0.39, 0.0549], ["O", 0.29, 0.336, 0.9254], ["O", 0.7618, 0.0603, 0.4899], ["O", 0.8691, 0.6411, 0.1563], ["O", 0.8105, 0.8086, 0.8954], ["O", 0.8382, 0.9839, 0.277], ["O", 0.6251, 0.0163, 0.3216]]}, "structure_after_r2scan": {"lattice_angstrom": [[12.003, 0.133, 0.179], [0.133, 12.439, 0.115], [0.179, 0.115, 11.907]], "sites_fractional": [["B", 0.1909, 0.524, 0.2075], ["O", 0.6222, 0.6535, 0.1818], ["Nb", 0.1332, 0.8629, 0.3864], ["O", 0.2386, 0.5226, 0.3086], ["O", 0.1409, 0.7952, 0.0855], ["O", 0.11, 0.7383, 0.4772], ["O", 0.7627, 0.5682, 0.7539], ["O", 0.3924, 0.6061, 0.8146], ["O", 0.0026, 0.0026, 0.9575], ["B", 0.0219, 0.5106, 0.9625], ["O", 0.0779, 0.126, 0.5964], ["O", 0.5351, 0.2319, 0.7512], ["O", 0.1788, 0.2368, 0.2983], ["O", 0.5387, 0.7193, 0.9423], ["B", 0.6739, 0.5032, 0.7556], ["Nb", 0.5003, 0.6124, 0.4819], ["O", 0.4088, 0.8456, 0.7705], ["O", 0.5737, 0.5523, 0.7959], ["Nb", 0.0113, 0.7088, 0.153], ["Nb", 0.7064, 0.1885, 0.0284], ["O", 0.2663, 0.8272, 0.3115], ["O", 0.7604, 0.4928, 0.249], ["O", 0.3977, 0.1139, 0.9869], ["O", 0.5185, 0.0385, 0.5559], ["O", 0.3791, 0.2898, 0.1599], ["O", 0.9708, 0.1977, 0.1545], ["O", 0.6864, 0.0884, 0.1381], ["Nb", 0.6044, 0.1013, 0.4594], ["O", 0.9862, 0.5895, 0.5923], ["O", 0.7386, 0.7995, 0.2854], ["O", 0.8588, 0.182, 0.9618], ["O", 0.5656, 0.2496, 0.9894], ["O", 0.8563, 0.7722, 0.6334], ["O", 0.4079, 0.677, 0.1405], ["Nb", 0.5249, 0.1424, 0.873], ["Nb", 0.7953, 0.4688, 0.1009], ["Nb", 0.753, 0.6503, 0.2991], ["O", 0.4673, 0.4853, 0.0342], ["O", 0.3007, 0.1497, 0.467], ["O", 0.5457, 0.8688, 0.1941], ["O", 0.9426, 0.8114, 0.0308], ["Nb", 0.1555, 0.3376, 0.8149], ["O", 0.051, 0.6185, 0.9719], ["Nb", 0.3021, 0.0384, 0.0812], ["O", 0.4587, 0.7272, 0.369], ["O", 0.3136, 0.9929, 0.6884], ["O", 0.3468, 0.3671, 0.3642], ["O", 0.0234, 0.7863, 0.2771], ["O", 0.9481, 0.6588, 0.8131], ["Nb", 0.5002, 0.7252, 0.7794], ["B", 0.0331, 0.6845, 0.8761], ["O", 0.6351, 0.2458, 0.527], ["O", 0.9666, 0.8951, 0.4684], ["Nb", 0.8921, 0.0182, 0.4126], ["B", 0.319, 0.4725, 0.3712], ["O", 0.6462, 0.6242, 0.4157], ["O", 0.2295, 0.9597, 0.947], ["Nb", 0.3543, 0.2183, 0.3199], ["Nb", 0.4128, 0.7935, 0.2342], ["O", 0.6458, 0.7585, 0.7437], ["Nb", 0.958, 0.704, 0.5176], ["O", 0.0431, 0.2891, 0.7133], ["O", 0.0969, 0.5841, 0.1931], ["Nb", 0.0752, 0.1423, 0.2613], ["Nb", 0.1055, 0.8795, 0.9641], ["O", 0.3712, 0.5373, 0.4444], ["O", 0.6677, 0.0936, 0.9026], ["O", 0.1915, 0.9532, 0.501], ["Nb", 0.6886, 0.9323, 0.2133], ["B", 0.1024, 0.2032, 0.6718], ["O", 0.0971, 0.7726, 0.8526], ["O", 0.4976, 0.1854, 0.3604], ["B", 0.3975, 0.9557, 0.753], ["O", 0.4696, 0.0191, 0.8018], ["O", 0.3513, 0.9048, 0.1225], ["O", 0.4401, 0.4272, 0.7473], ["Nb", 0.0023, 0.1453, 0.0065], ["B", 0.462, 0.5242, 0.7892], ["O", 0.7617, 0.8877, 0.0706], ["B", 0.8338, 0.8366, 1.0], ["Nb", 0.5657, 0.3404, 0.6221], ["Nb", 0.8041, 0.7152, 0.7677], ["O", 0.2354, 0.4686, 0.1159], ["O", 0.2485, 0.4084, 0.7053], ["O", 0.1448, 0.0914, 0.1056], ["O", 0.21, 0.1917, 0.7117], ["Nb", 0.2338, 0.0729, 0.5806], ["O", 0.7527, 0.3276, 0.0916], ["O", 0.8727, 0.6496, 0.3988], ["Nb", 0.5457, 0.619, 0.0591], ["O", 0.0975, 0.23, 0.9237], ["O", 0.9433, 0.4649, 0.0292], ["O", 0.4835, 0.6806, 0.6167], ["O", 0.0789, 0.453, 0.8812], ["B", 0.3564, 0.3859, 0.6793], ["O", 0.3336, 0.0956, 0.2262], ["O", 0.9657, 0.1508, 0.3816], ["O", 0.6754, 0.4014, 0.7204], ["O", 0.5579, 0.4736, 0.5432], ["O", 0.0875, 0.9931, 0.3014], ["O", 0.4023, 0.3247, 0.5985], ["O", 0.6908, 0.5384, 0.0139], ["Nb", 0.3512, 0.3862, 0.0502], ["O", 0.2886, 0.3352, 0.9198], ["O", 0.7636, 0.0547, 0.4929], ["O", 0.8677, 0.6461, 0.1597], ["O", 0.8027, 0.8065, 0.8944], ["O", 0.8359, 0.9848, 0.2783], ["O", 0.6215, 0.0012, 0.3388]]}, "run_times": ["r²SCAN and HSE06 on the channel's crystal in our DFT code (4 atoms): 11 s on 16 vCPUs (Intel Xeon).", "melt and quench of the insulator on the channel with PET-MAD, 10 runs (286 atoms): 765 to 1,437 s each on 16 vCPUs (AMD EPYC, Intel Xeon).", "r²SCAN relaxation of the stack in our DFT code, 10 runs (376 atoms): 682 to 1,207 s each on 16 vCPUs (Intel Xeon).", "melt, quench and vibrations of the glass with PET-MAD, on its energy's gradient, 6 runs (109 atoms): 3,939 to 4,280 s each on 4 vCPUs (AMD EPYC).", "r²SCAN relaxation of the glass in our DFT code, 6 runs (109 atoms): 266 to 887 s each on 16 vCPUs (AMD EPYC, Intel Xeon).", "levels of the glass in our DFT code, once with HSE06 and twice with dielectric-dependent PBE0, 6 runs (109 atoms): 284 to 439 s each on 16 vCPUs (AMD EPYC)."]}